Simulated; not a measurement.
{"formula": "FrAsCl6", "space_group": "C2/c", "property": "refractive index and optical absorption", "method": {"name": "r²SCAN+rVV10 by independent particles, moved to HSE06's gap, without excitons, local fields, phonons or spin–orbit coupling", "program": "dft", "known_error": "In our tests on 54 crystals with direct gaps over 1.2 eV, it missed the refractive index measured below the gap by 3% on average, while Abbe numbers were about a quarter too high, and absorption near the edge was often only half the measured."}, "notes": ["The onsets share the error of HSE06's gap. In our tests on 150 semiconductors to which it gave 1 to 4 eV, HSE06 missed the measured gap by 0.3 eV on average, and was up to about 1 eV too narrow in ionic ones.", "The remaining notes are on the crystal's structure and ground state.", "Nearly all the compounds of Fr from which the hull is built are copies of like elements' compounds, so a missing competing phase is likelier than usual.", "The gap of a halide in r²SCAN+rVV10 is typically 25 to 35% too narrow, by our tests."], "structure": {"cell": {"a": 11.951, "b": 6.415, "c": 12.201, "beta": 104.09}, "sites": [["Fr", "4e", 0, 0.145, 0.25], ["As", "4c", 0.25, 0.25, 0], ["Cl", "8f", 0.0742, 0.3549, 0.8969], ["Cl", "8f", 0.1685, 0.0417, 0.5496], ["Cl", "8f", 0.2183, 0.4196, 0.153]], "relaxed_in": "r²SCAN+rVV10", "starting_structure": "a guess, made by putting other elements into another crystal's structure, with its cell estimated from like compounds, by learned potentials and a fit to DFT's volumes"}, "values": {"refractive_index_at_long_wavelengths": 1.87, "electronic_permittivity": 3.51, "refractive_index_at_589_nm": 1.95, "refractive_index_at_589_nm_by_polarisation": {"at 35° from c": 1.94, "along b": 1.95, "at 49° from a": 1.97}, "birefringence_at_long_wavelengths": 0.013, "birefringence_at_589_nm": 0.025, "abbe_number": null, "onset_of_direct_absorption_at_1_per_μm_eV": 2.77, "onset_above_band_gap_eV": 0.24, "onset_of_direct_absorption_at_10_per_μm_eV": 3.02, "direct_absorption_at_589_nm_per_μm": 0, "efficiency_of_an_ideal_solar_cell_0.5_μm_thick_by_direct_absorption_percent": 7.3}, "ground_state": {"method": "r²SCAN+rVV10", "program": "dft", "energy_above_hull_meV_per_atom": 0, "magnetic_order": "none"}, "notes_on_the_results": {"notes": ["Every transition is moved up by 0.96 eV, which makes the least direct gap 2.53 eV, as in HSE06. That is also its band gap.", "The transition across r²SCAN+rVV10's least direct gap, at Γ, is forbidden or nearly so: its Kane energy 2|p|²/m is under 0.01 eV. No transition at that point up to 3.0 eV higher has a mean Kane energy of 1 eV.", "Some polarisation reaches 1 per μm at 2.75 eV, and at 2.85 eV all of them do, a spread of 0.10 eV. The first polarisation lies at 50° from c and the last at 36° from c, 86° apart.", "Up to 10 eV, the mean ε₂, smoothed by 0.1 eV, has peaks of 1.9 at 3.4 eV, 0.28 at 5.1 eV, 5.9 at 7.4 eV and 6.0 at 8.7 eV.", "The mean index rises by 0.1033 from 656 to 486 nm, for an Abbe number of 9.2, which doesn't count, since the crystal absorbs at or near those wavelengths.", "Sunlight (AM1.5G) offers 5.8 mA/cm² above the band gap of 2.53 eV, of which a film 500 nm thick on a mirror, with no reflection at its front, absorbs 3.6. With only the radiative loss of a perfect absorber with that gap, a film's efficiency would be 7.3%."]}, "run_times": {"this_property": ["HSE06 single point with band energies (16 atoms, 24 k-points, bands at 3 k-points): 37 s on 32 vCPUs (Intel Xeon).", "r²SCAN+rVV10 single point with independent-particle optics (16 atoms, 48 k-points, 81 empty bands, k·p interpolation between the k-points): 12 min on 4 vCPUs (Intel Xeon).", "r²SCAN+rVV10 single point with independent-particle optics (16 atoms, 48 k-points, 1 k-point for the optics, 30 empty bands): 30 s on 16 vCPUs (Intel Xeon).", "Together these used 75 vCPU-minutes."]}}